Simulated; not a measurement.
{"material": "P4/nmm HfSiS(001) on Pnma SrRuO₃(101)", "family": "joints between two conductors", "design": {"substrate": "SrRuO3", "film": "HfSiS", "fit": 1}, "method": "One abrupt interface between two stoichiometric slabs in vacuum, at 0 K, with the film strained to the substrate. Indices are on the axes of each space group's standard setting. Each crystal was relaxed beforehand in r²SCAN+rVV10 in VASP. The learned potential PET-MAD ranked its faces and endings, and with D3 chose the arrangement, and but for magnetic metals and some other magnets set the film's thinning and inner displacements and each slab's far face, which DFT holds as they are. r²SCAN+rVV10 in our DFT code (PAW, 480 eV, dipole correction) relaxed up to 6 Å on each side of the interface, and the same atoms of each slab alone, for up to three pairs of endings. The values are those of the pair with the highest work of separation less the cost of its two cuts, which is the potential's less what the bare slabs gain in DFT.", "check_against_measurements": {"summary": "The works were compared with published values for 30 pairs. The 6 pairs of solid elements, whose values rest on estimated surface energies, were 0.27 J/m² off (root mean square), but the 24 of a metal on a carbide, nitride or boride, mostly measured as liquid drops and then raised by 28% (the median by which the solid metals' calculated surface energies exceed their liquids' measured surface tensions), were 1.3 J/m² too high on average, and their differences hardly beat predicting none (1.15 against 1.26 J/m²). The work functions of 41 faces, nearly all of elements, were 0.31 eV off, and 0.11 eV too low on average. Works between other compounds, and the distance, are unchecked. About a fifth of the library was added after this comparison: most of its magnets, ordered alloys and semimetals, every crystal of over 24 atoms, and those with Pr, Nd or a noble gas.", "properties": {"work of separation": {"bar": "missed, with an error in a change of 1.18 J/m², against a bar of 0.45 and 1.44 for predicting no change", "least_change_taken_as_resolved": "1.45 J/m²"}, "contact potential": {"bar": "missed, with an error in a change of 0.41 eV, against a bar of 0.30 and 0.82 for predicting no change", "least_change_taken_as_resolved": "0.45 eV"}}}, "warnings": ["Nothing tests how far the two crystals would react in time, or whether this interface could be grown. Other faces, endings or oxygen contents can give very different values."], "caution": "Some of these results are doubtful; see the notes after them.", "substrate": {"formula": "SrRuO3", "space_group": "Pnma", "lattice_lengths_A": [5.531, 7.848, 5.568], "face": "(101)", "cells_in_the_ending": 1, "outer_planes_before_relaxing": "Ru₄O₄, O₄ at 0.5 Å, Sr₄O₄ at 2.2 Å", "on_the_relaxed_bare_face": "each element's outermost atom lies at a depth of 0.0 Å for O, 0.3 Å for Ru and 1.9 Å for Sr", "bare_work_function_eV": 4.8}, "film": {"formula": "HfSiS", "space_group": "P4/nmm", "lattice_lengths_A": [3.515, 3.515, 7.999], "face": "(001)", "cells_in_the_ending": 1, "outer_planes_before_relaxing": "S, Hf at 0.9 Å", "on_the_relaxed_bare_face": "each element's outermost atom lies at a depth of 0.0 Å for S, 1.0 Å for Hf and 3.1 Å for Si", "note": "The lattice lengths are the unstrained crystal's, and the bare levels the strained film's.", "bare_work_function_eV": 4.76}, "fit": "5 cells of HfSiS(001) on 1 of SrRuO₃(101), with [2-10] along [010], in 61.6 Å² and 120 atoms; the film is strained by −0.1% and −0.1% in the plane and +0.4% along its normal", "values": {"work_of_separation_J_per_m2": 1.23, "shortest_distance_across_A": 2.08, "contact_potential_eV": -0.04}, "standard_errors": {}, "definitions": {"work_of_separation_J_per_m2": "The energy to part the interface into two relaxed slabs, with the film still strained.", "shortest_distance_across_A": "The shortest distance between an atom of the substrate and one of the film.", "contact_potential_eV": "The film's work function less the substrate's, on the bare faces that join."}, "search": ["the learned potential PET-MAD, with D3's dispersion, relaxed 32 placings of 2 pairs of endings, and has a work of separation of 0.84 J/m² for this one", "SrRuO₃ ends, before relaxing and in one cell of its face, in Ru₄O₄, O₄ at 0.5 Å, Sr₄O₄ at 2.2 Å", "HfSiS ends, before relaxing and in one cell of its face, in S, Hf at 0.9 Å", "in the search, ferromagnetic SrRuO₃ kept its bulk's structure throughout"], "other_endings": ["in the same DFT with SrRuO₃ ending in Sr₄O₄, Ru₄O₄ at 2.0 Å, O₄ at 2.3 Å, which ranks 0.54 J/m² behind: contact potential +2.63 eV and work of separation 0.68 J/m², with a bare work function of 2.13 eV for SrRuO₃ and S–Sr nearest across (its joined cell's furthest atom, of S, moved 0.15 Å)"], "bonding": "shortest distance across 2.08 Å (Hf–O, the film's atom first); contacts within 1.17 times their covalent radii and 0.7 Å of both atoms' shortest: Hf–O 3.2 per nm² at 2.08 Å, S–Ru 6.5 per nm² at 2.29–2.36 Å", "structure": {"cell_A": [[7.848, 0.0, 0.0], [0.0, 7.849, 0.0], [0.0, 0.0, 40.32]], "symbols": "Sr Sr O O O O Sr Sr O O O O Ru Ru Ru Ru O O O O Sr Sr O O O O Sr Sr O O O O Ru Ru Ru Ru O O O O Sr Sr O O O O Sr Sr O O O O Ru Ru Ru Ru O O O O S Hf Si Si Hf S S Hf Si Si Hf S S Hf Si Si Hf S S Hf Si Si Hf S S Hf Si Si Hf S S Hf Si Si Hf S S Hf Si Si Hf S S Hf Si Si Hf S S Hf Si Si Hf S S Hf Si Si Hf S", "substrate_atoms": 60, "positions_from_the_learned_potential_A": [[5.89, 1.97, 6.9], [5.89, 5.92, 6.93], [4.15, 0.16, 7.0], [7.62, 0.16, 7.0], [3.7, 3.63, 7.0], [0.23, 3.63, 7.0], [1.96, 5.72, 7.08], [1.96, 1.82, 7.1], [1.96, 7.59, 8.73], [4.15, 5.83, 8.74], [7.62, 5.83, 8.74], [5.89, 3.64, 8.76], [0.0, 7.8, 8.97], [0.0, 3.87, 8.97], [3.92, 3.87, 8.97], [3.92, 7.8, 8.97], [1.96, 4.11, 9.17], [3.7, 1.91, 9.19], [0.23, 1.91, 9.19], [5.89, 0.15, 9.2], [5.89, 5.92, 10.83], [5.89, 2.02, 10.85], [4.15, 4.11, 10.93], [7.62, 4.11, 10.93], [3.7, 7.58, 10.93], [0.23, 7.58, 10.93], [1.96, 1.82, 11.0], [1.96, 5.77, 11.03], [1.96, 3.69, 12.66], [4.15, 1.94, 12.66], [7.62, 1.94, 12.66], [5.89, 7.59, 12.69], [0.0, 3.9, 12.89], [0.0, 7.82, 12.89], [3.92, 7.82, 12.89], [3.92, 3.9, 12.89], [1.96, 0.21, 13.09], [3.7, 5.86, 13.12], [0.23, 5.86, 13.12], [5.89, 4.1, 13.12], [5.89, 2.02, 14.75], [5.89, 5.97, 14.78], [4.15, 0.22, 14.85], [7.62, 0.22, 14.85], [3.7, 3.68, 14.85], [0.23, 3.68, 14.85], [1.96, 5.77, 14.93], [1.96, 1.88, 14.95], [1.96, 7.64, 16.58], [4.15, 5.89, 16.59], [7.62, 5.89, 16.59], [5.89, 3.69, 16.61], [0.0, 0.0, 16.81], [0.0, 3.92, 16.81], [3.92, 3.92, 16.81], [3.92, 0.0, 16.81], [1.96, 4.16, 17.02], [3.7, 1.96, 17.04], [0.23, 1.96, 17.04], [5.89, 0.2, 17.05], [6.85, 4.18, 33.42], [1.36, 3.39, 32.44], [0.58, 4.96, 30.32], [7.64, 2.61, 30.32], [6.86, 4.18, 28.19], [1.36, 3.39, 27.29], [6.86, 4.18, 25.35], [1.36, 3.39, 24.45], [0.57, 4.97, 22.33], [7.63, 2.62, 22.35], [6.83, 4.17, 20.22], [1.27, 3.42, 19.38], [0.58, 1.04, 33.42], [2.93, 0.25, 32.44], [2.15, 1.82, 30.32], [1.36, 7.31, 30.32], [0.58, 1.04, 28.19], [2.93, 0.25, 27.29], [0.58, 1.04, 25.35], [2.93, 0.25, 24.45], [2.15, 1.82, 22.32], [1.37, 7.32, 22.32], [0.56, 1.09, 20.21], [3.05, 0.15, 19.21], [3.72, 2.61, 33.42], [6.07, 1.82, 32.44], [5.29, 3.39, 30.32], [4.5, 1.04, 30.32], [3.72, 2.61, 28.19], [6.07, 1.82, 27.29], [3.72, 2.61, 25.35], [6.07, 1.82, 24.45], [5.27, 3.39, 22.33], [4.51, 1.03, 22.33], [3.71, 2.56, 20.18], [6.07, 1.86, 19.33], [5.29, 7.32, 33.42], [7.64, 6.53, 32.44], [6.86, 0.25, 30.32], [6.07, 5.74, 30.32], [5.29, 7.31, 28.19], [7.64, 6.53, 27.29], [5.29, 7.32, 25.35], [7.64, 6.53, 24.45], [6.86, 0.26, 22.33], [6.07, 5.75, 22.31], [5.34, 7.34, 20.18], [7.71, 6.67, 19.23], [2.15, 5.75, 33.42], [4.5, 4.96, 32.44], [3.72, 6.53, 30.32], [2.93, 4.18, 30.32], [2.15, 5.74, 28.19], [4.5, 4.96, 27.29], [2.15, 5.75, 25.35], [4.5, 4.96, 24.45], [3.73, 6.52, 22.31], [2.93, 4.17, 22.32], [2.15, 5.73, 20.2], [4.45, 4.83, 19.2]], "relaxed_positions_A": [[5.89, 1.97, 6.9], [5.89, 5.92, 6.93], [4.15, 0.16, 7.0], [7.62, 0.16, 7.0], [3.7, 3.63, 7.0], [0.23, 3.63, 7.0], [1.96, 5.72, 7.08], [1.96, 1.82, 7.1], [1.96, 7.59, 8.73], [4.15, 5.83, 8.74], [7.62, 5.83, 8.74], [5.89, 3.64, 8.76], [0.0, 7.8, 8.97], [0.0, 3.87, 8.97], [3.92, 3.87, 8.97], [3.92, 7.8, 8.97], [1.96, 4.11, 9.17], [3.7, 1.91, 9.19], [0.23, 1.91, 9.19], [5.89, 0.15, 9.2], [5.89, 5.92, 10.83], [5.89, 2.02, 10.85], [4.15, 4.11, 10.93], [7.62, 4.11, 10.93], [3.7, 7.58, 10.93], [0.23, 7.58, 10.93], [1.96, 1.82, 11.0], [1.96, 5.77, 11.03], [1.95, 3.79, 12.74], [4.03, 1.95, 12.59], [7.73, 1.94, 12.56], [5.88, 7.7, 12.57], [-0.05, 3.89, 12.9], [-0.04, 7.85, 12.92], [3.94, 7.85, 12.89], [3.96, 3.9, 12.87], [1.95, 0.13, 13.08], [3.8, 5.88, 13.05], [0.09, 5.87, 13.06], [5.88, 4.08, 13.0], [5.85, 2.06, 15.23], [5.83, 5.95, 14.84], [4.27, 0.24, 14.79], [7.47, 0.28, 14.81], [3.94, 3.65, 14.79], [-0.02, 3.52, 14.81], [1.94, 5.83, 14.77], [1.97, 2.0, 14.89], [1.84, 7.82, 16.18], [3.83, 6.01, 16.35], [7.81, 5.83, 16.21], [5.95, 4.05, 16.83], [-0.03, -0.19, 16.83], [0.13, 3.96, 16.85], [3.94, 4.12, 16.79], [3.7, 0.09, 16.8], [2.01, 4.01, 16.46], [3.82, 2.04, 16.91], [0.23, 1.8, 17.45], [5.7, -0.16, 17.44], [6.67, 4.47, 33.05], [1.18, 3.68, 32.07], [0.39, 5.25, 29.95], [7.45, 2.9, 29.95], [6.67, 4.47, 27.82], [1.18, 3.68, 26.93], [6.67, 4.47, 24.98], [1.18, 3.68, 24.09], [0.39, 5.26, 21.97], [7.47, 2.89, 21.92], [6.65, 4.46, 19.81], [1.1, 3.86, 18.97], [0.39, 1.33, 33.05], [2.75, 0.54, 32.07], [1.96, 2.11, 29.95], [1.18, 7.61, 29.95], [0.39, 1.33, 27.82], [2.75, 0.54, 26.93], [0.39, 1.33, 24.98], [2.75, 0.54, 24.09], [1.95, 2.1, 21.9], [1.19, 7.62, 21.96], [0.37, 1.4, 19.49], [2.81, 0.44, 18.93], [3.53, 2.9, 33.05], [5.89, 2.11, 32.07], [5.1, 3.68, 29.95], [4.32, 1.33, 29.95], [3.53, 2.9, 27.82], [5.89, 2.11, 26.93], [3.53, 2.9, 24.98], [5.89, 2.11, 24.09], [5.1, 3.68, 21.96], [4.33, 1.31, 21.94], [3.55, 2.86, 19.79], [5.83, 2.21, 19.02], [5.1, 7.61, 33.05], [7.46, 6.82, 32.07], [6.67, 0.54, 29.95], [5.88, 6.04, 29.95], [5.1, 7.61, 27.82], [7.46, 6.82, 26.93], [5.1, 7.61, 24.98], [7.46, 6.82, 24.09], [6.68, 0.55, 21.88], [5.88, 6.07, 21.89], [5.23, 7.63, 19.46], [7.67, 6.81, 18.96], [1.96, 6.04, 33.05], [4.32, 5.25, 32.07], [3.53, 6.82, 29.95], [2.75, 4.47, 29.95], [1.96, 6.04, 27.82], [4.32, 5.25, 26.93], [1.96, 6.04, 24.98], [4.32, 5.25, 24.09], [3.56, 6.82, 21.96], [2.75, 4.45, 21.96], [2.02, 6.05, 19.89], [4.25, 5.11, 18.91]], "largest_force_eV_per_A": 0.049}, "notes_on_the_results": {"warnings": ["HfSiS has few states at its Fermi level, which its faces, strain or doping can therefore move, and it's calculated without spin–orbit coupling."]}, "run_times": ["structure search with the learned potential PET-MAD and D3 (120 atoms): 129 s on 16 vCPUs (Intel Xeon).", "r²SCAN+rVV10 relaxation of a slab in our DFT code, 6 runs (60 to 120 atoms): 39 to 2,176 s each on 16 vCPUs (AMD EPYC, Intel Xeon).", "r²SCAN+rVV10 single point of a slab in our DFT code, 2 runs (120 atoms): 568 to 1,531 s each on 60 vCPUs (Intel Xeon).", "r²SCAN+rVV10 single point of a slab in our DFT code, 3 runs (60 atoms): 106 to 189 s each on 16 vCPUs (AMD EPYC, Intel Xeon)."]}